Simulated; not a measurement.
{"material": "amorphous SiO₂/largely crystalline HfO₂ with an oxide layer of 50% Ge and 50% Rb, at 3.6×10¹⁴ cations/cm²", "family": "thinner and thicker dipole layers between amorphous silica and largely crystalline hafnia", "design": {"dopant": "Rb", "codopant": "Ge", "share": 50, "cations": 4}, "added_cations_1e14_per_cm2": {"Ge": 1.81, "Rb": 1.81}, "method": "Learned potentials made this structure. NEP89 quenched the two films, and PET-MAD relaxed them, and then, with every mass set to 25 u, melted the middle of the stack at 5000 K, held it at 3200 K for 4.5 ps, cooled it to 1400 K in 9 ps and then to 100 K, and relaxed it. r²SCAN at 500 eV (PAW, Γ point, dipole correction) then relaxed it for up to 12 steps, towards 0.12 eV/Å. Atoms tagged 0 stayed where the potentials put them, and those tagged 2 moved as one body. The undoped stacks' and crystalline oxides' values were calculated beforehand in the DFT code, with the same PAW files. A threshold shift is the vacuum step of a blank, which is the same stack with a layer of HfO₂, less this stack's. The blank's layer has as many cations as this one. What HSE06 adds to the blank is taken from a blank with eight. No cell was tested for whether bonds still join the silica to the hafnia.", "check_against_measurements": "At this dose the method failed its check. With La, Al and Y, mean shifts from the blank were 0.165 V off, where predicting no shift gives 0.166, though the three came out in the measured order. From the stack with no layer, which wasn't the check's zero, they were 0.05 V off. The measured values were interpolated or scaled from other doses, and the other elements and quantities are unchecked at this one. No measured shift was compared for Ge. No measured shift was compared for Rb.", "limits": "There is no silicon channel, gate metal or fixed charge, and the layer was put at the interface by hand. The potentials have no explicit long-range electrostatics. PET-MAD's energies favour large dipoles more than r²SCAN's do, so it probably exaggerates differences between layers. The slab's free faces can set its gap. The melt's height is fixed by an assumed volume for each oxide, which the added thickness mostly repeats.", "note": "This is one small glass. Its step scatters from glass to glass by 0.6 to 1.2 V, depending on the layer, so only the mean of many is a prediction. A state's shares are as the DFT code divides it among the atoms, and another division would give other shares.", "zero_of_the_shifts": "The blank only adds HfO₂ to HfO₂, which should shift nothing, yet its vacuum step lies 0.21 ± 0.05 V from that of the stack with no layer, for an unknown cause. So the zero of these shifts is unsure by about that much, and those from the blank were mostly more negative than the measured ones.", "threshold_shift_of_all_cells_V": {"mean": -0.811, "standard_error": 0.086, "cells": 125, "mean_from_the_stack_with_no_layer": -0.596}, "r2SCAN": {"vacuum_step_hafnia_less_silica_eV": -1.062, "slab_gap_eV": 4.168, "highest_filled_state_shares": {"O": 0.96, "Si": 0.0, "Hf": 0.03, "Rb": 0.0, "Ge": 0.0}, "lowest_empty_state_shares": {"O": 0.4, "Si": 0.0, "Hf": 0.59, "Rb": 0.0, "Ge": 0.0}, "threshold_shift_V": 0.398, "largest_force_left_eV_per_angstrom": 0.116, "dopants": {"Ge": {"effective_coordination_number": 3.99, "oxygen_bond_angstrom": 1.753, "share_of_its_oxygens_on_Si": 0.5, "share_of_its_oxygens_on_Hf": 0.5}, "Rb": {"effective_coordination_number": 6.23, "oxygen_bond_angstrom": 3.06, "share_of_its_oxygens_on_Si": 0.6, "share_of_its_oxygens_on_Hf": 0.67}}, "Si_O_Si_bridges": 44, "oxygens_on_one_Si": 8, "O_O_bonds": 0}, "structure_from_the_learned_potentials": {"cell_angstrom": [10.5, 10.5, 28.0], "elements": "O O O O O O O O O Si O O Si Si O Si Si Si O O O O O O O Si O O O O O Si O O O O O O O O O O Si Si Si O Si O O O Si O O O Si Si O O Si Si Si O Si O Si Si O O Si O Si Si O Hf O O Hf Hf Hf O O Hf Hf O O O O Hf O O O O Hf Hf Hf Hf Hf O O O O Hf Hf O O O Hf O Hf O O O Hf Hf O O Hf O O Hf O Hf O O O Hf Hf O O O O O O Hf O O O O O O O O O O O O O Rb Rb O Ge Ge O", "tags": "011011101101010001010010001001110010000111001101111111010001000001001111211122121221111211221111112221122222122211212222221212211111221222121111111111111", "positions_angstrom": [[2.528, 2.356, 7.887], [2.582, 8.301, 10.972], [9.653, 0.094, 10.621], [9.384, 2.866, 5.614], [1.404, 2.161, 12.882], [0.302, 4.302, 12.08], [7.338, 0.543, 11.653], [5.701, 1.542, 8.272], [3.385, 0.233, 11.478], [2.941, 9.751, 10.298], [9.777, 0.232, 5.884], [1.33, 6.031, 10.689], [1.121, 2.605, 8.661], [8.56, 1.24, 10.835], [4.651, 5.591, 5.345], [5.046, 5.304, 8.499], [5.757, 1.38, 6.66], [10.484, 9.721, 9.595], [10.267, 6.33, 7.7], [5.788, 2.45, 11.112], [6.161, 8.542, 8.002], [0.676, 4.146, 8.505], [5.915, 7.526, 15.731], [8.3, 8.687, 6.333], [2.06, 7.514, 8.485], [2.782, 2.344, 6.269], [2.859, 0.165, 14.125], [6.246, 7.569, 5.559], [6.214, 5.723, 7.467], [0.108, 8.194, 10.103], [1.568, 10.222, 9.494], [10.357, 5.625, 11.302], [2.756, 3.814, 5.581], [6.211, 10.37, 6.185], [7.842, 2.078, 9.611], [10.495, 1.789, 7.82], [9.468, 9.701, 8.339], [2.093, 6.323, 6.176], [4.251, 1.66, 6.046], [4.179, 9.389, 9.316], [1.136, 2.38, 10.266], [6.064, 8.232, 10.796], [6.706, 8.83, 6.505], [8.045, 3.649, 6.201], [1.563, 7.465, 10.044], [5.05, 1.257, 13.208], [3.29, 5.213, 6.163], [6.001, 6.781, 13.215], [9.41, 2.277, 11.721], [4.746, 6.657, 9.346], [3.981, 0.046, 13.008], [5.689, 4.021, 9.253], [4.966, 9.185, 12.999], [9.772, 6.69, 12.345], [1.117, 7.121, 7.214], [6.396, 1.626, 12.417], [1.428, 1.684, 5.62], [7.371, 4.934, 5.373], [9.78, 4.975, 8.466], [0.464, 2.732, 11.734], [6.162, 5.963, 5.862], [6.855, 2.518, 6.224], [9.676, 9.382, 6.768], [8.59, 4.231, 7.641], [10.389, 1.69, 6.188], [5.313, 8.208, 9.353], [3.717, 4.89, 7.693], [0.492, 8.458, 6.523], [6.652, 6.435, 14.735], [9.371, 5.316, 10.016], [6.245, 2.506, 9.514], [6.199, 8.237, 12.423], [3.473, 9.04, 22.655], [3.254, 4.031, 17.198], [7.387, 2.276, 13.529], [8.715, 5.431, 16.94], [1.724, 2.639, 22.225], [1.725, 7.888, 22.223], [0.007, 4.282, 17.143], [6.976, 6.599, 22.592], [1.443, 3.169, 18.055], [3.474, 5.224, 21.125], [5.225, 7.887, 22.224], [8.703, 10.042, 17.124], [0.27, 3.342, 15.479], [5.151, 4.903, 17.239], [7.071, 5.341, 18.961], [10.478, 10.475, 21.124], [6.994, 7.811, 18.124], [7.829, 2.194, 16.215], [10.472, 3.79, 22.649], [5.223, 9.355, 20.836], [1.849, 1.244, 18.48], [5.21, 1.037, 18.505], [5.151, 6.54, 18.449], [10.423, 9.653, 16.214], [7.156, 4.001, 17.028], [5.31, 10.347, 16.91], [10.475, 6.6, 22.591], [3.476, 1.35, 22.598], [1.725, 4.104, 20.833], [6.794, 9.234, 16.507], [1.488, 1.865, 14.854], [8.727, 9.358, 20.832], [1.727, 1.377, 20.643], [8.728, 6.629, 20.637], [8.724, 2.637, 22.218], [10.475, 9.042, 22.649], [8.548, 1.304, 18.42], [6.972, 3.788, 22.644], [5.221, 1.376, 20.637], [6.976, 1.348, 22.588], [8.559, 6.604, 18.536], [1.816, 6.87, 18.433], [5.224, 6.626, 20.64], [10.273, 8.597, 14.491], [5.223, 2.638, 22.218], [8.724, 4.107, 20.83], [8.73, 1.379, 20.636], [10.474, 5.223, 21.123], [1.727, 6.626, 20.64], [6.975, 10.472, 21.122], [10.456, 0.532, 18.933], [3.475, 3.791, 22.651], [1.432, 0.507, 16.562], [6.974, 5.224, 21.123], [3.475, 10.473, 21.129], [3.632, 7.691, 17.987], [2.975, 3.102, 15.456], [8.218, 6.908, 14.75], [3.418, 5.382, 19.036], [3.404, 0.065, 19.065], [1.727, 9.352, 20.831], [8.726, 7.89, 22.22], [7.003, 0.098, 19.056], [3.474, 6.599, 22.595], [10.475, 1.349, 22.595], [5.222, 4.105, 20.829], [1.782, 5.544, 16.915], [6.975, 9.04, 22.648], [6.58, 2.537, 18.323], [9.137, 3.184, 18.122], [10.481, 5.747, 18.936], [0.59, 8.192, 17.474], [6.598, 4.894, 15.17], [7.773, 8.617, 12.663], [3.749, 2.343, 18.081], [3.993, 4.096, 12.946], [3.176, 8.144, 15.237], [9.929, 0.847, 14.844], [9.07, 7.79, 13.52], [8.201, 1.272, 14.783], [7.362, 10.228, 14.86]]}, "structure_after_r2SCAN": {"cell_angstrom": [10.5, 10.5, 28.0], "elements": "O O O O O O O O O Si O O Si Si O Si Si Si O O O O O O O Si O O O O O Si O O O O O O O O O O Si Si Si O Si O O O Si O O O Si Si O O Si Si Si O Si O Si Si O O Si O Si Si O Hf O O Hf Hf Hf O O Hf Hf O O O O Hf O O O O Hf Hf Hf Hf Hf O O O O Hf Hf O O O Hf O Hf O O O Hf Hf O O Hf O O Hf O Hf O O O Hf Hf O O O O O O Hf O O O O O O O O O O O O O Rb Rb O Ge Ge O", "tags": "011011101101010001010010001001110010000111001101111111010001000001001111211122121221111211221111112221122222122211212222221212211111221222121111111111111", "positions_angstrom": [[2.528, 2.356, 7.887], [2.558, 8.298, 10.942], [9.623, 0.111, 10.624], [9.384, 2.866, 5.614], [1.154, 1.895, 12.806], [0.365, 4.232, 12.053], [7.252, 0.469, 11.564], [5.701, 1.542, 8.272], [3.366, 0.22, 11.391], [2.901, 9.736, 10.229], [9.777, 0.232, 5.884], [1.305, 6.017, 10.671], [1.121, 2.605, 8.661], [8.479, 1.219, 10.796], [4.651, 5.591, 5.345], [5.046, 5.304, 8.499], [5.757, 1.38, 6.66], [10.45, 9.716, 9.61], [10.267, 6.33, 7.7], [5.682, 2.374, 11.068], [6.161, 8.542, 8.002], [0.676, 4.146, 8.505], [5.59, 7.314, 15.448], [8.3, 8.687, 6.333], [2.06, 7.514, 8.485], [2.782, 2.344, 6.269], [2.68, 0.006, 13.996], [6.246, 7.569, 5.559], [6.214, 5.723, 7.467], [0.077, 8.188, 10.113], [1.52, 10.212, 9.458], [10.357, 5.551, 11.294], [2.756, 3.814, 5.581], [6.211, 10.37, 6.185], [7.784, 2.066, 9.574], [10.495, 1.789, 7.82], [9.468, 9.701, 8.339], [2.093, 6.323, 6.176], [4.251, 1.66, 6.046], [4.096, 9.37, 9.2], [1.101, 2.341, 10.248], [5.981, 8.291, 10.728], [6.706, 8.83, 6.505], [8.045, 3.649, 6.201], [1.529, 7.455, 10.036], [4.944, 1.131, 13.166], [3.29, 5.213, 6.163], [5.776, 6.604, 12.969], [9.272, 2.344, 11.623], [4.711, 6.658, 9.318], [3.862, -0.067, 12.943], [5.678, 4.027, 9.263], [4.801, 9.053, 12.929], [9.759, 6.592, 12.345], [1.117, 7.121, 7.214], [6.268, 1.512, 12.346], [1.428, 1.684, 5.62], [7.371, 4.934, 5.373], [9.78, 4.975, 8.466], [0.353, 2.66, 11.68], [6.162, 5.963, 5.862], [6.855, 2.518, 6.224], [9.676, 9.382, 6.768], [8.59, 4.231, 7.641], [10.389, 1.69, 6.188], [5.25, 8.215, 9.298], [3.717, 4.89, 7.693], [0.492, 8.458, 6.523], [6.327, 6.185, 14.505], [9.361, 5.265, 10.016], [6.202, 2.502, 9.506], [6.037, 8.126, 12.342], [2.942, 8.721, 22.448], [2.753, 3.772, 17.057], [7.267, 2.135, 13.456], [8.219, 5.151, 16.746], [1.193, 2.32, 22.017], [1.193, 7.569, 22.015], [-0.495, 3.986, 16.936], [6.444, 6.28, 22.384], [0.939, 2.904, 17.874], [2.942, 4.905, 20.917], [4.693, 7.568, 22.016], [8.179, 9.772, 16.976], [-0.153, 3.012, 15.305], [4.652, 4.642, 17.042], [6.573, 5.05, 18.75], [9.946, 10.155, 20.916], [6.459, 7.502, 17.933], [7.399, 1.893, 16.122], [9.94, 3.471, 22.441], [4.692, 9.035, 20.628], [1.364, 0.993, 18.315], [4.678, 0.747, 18.297], [4.653, 6.263, 18.268], [9.991, 9.419, 16.266], [6.65, 3.746, 16.859], [4.78, 10.081, 16.684], [9.944, 6.281, 22.384], [2.944, 1.031, 22.39], [1.193, 3.784, 20.626], [6.31, 9.006, 16.346], [1.139, 1.567, 14.753], [8.195, 9.039, 20.624], [1.195, 1.058, 20.436], [8.196, 6.31, 20.429], [8.193, 2.318, 22.01], [9.944, 8.722, 22.441], [7.999, 1.055, 18.217], [6.44, 3.469, 22.437], [4.69, 1.056, 20.43], [6.444, 1.029, 22.38], [8.081, 6.329, 18.332], [1.294, 6.551, 18.269], [4.693, 6.307, 20.432], [9.965, 8.318, 14.586], [4.691, 2.319, 22.011], [8.192, 3.788, 20.622], [8.198, 1.059, 20.428], [9.942, 4.904, 20.915], [1.195, 6.306, 20.432], [6.443, 10.153, 20.915], [9.95, 0.23, 18.65], [2.943, 3.472, 22.443], [1.098, 0.18, 16.424], [6.442, 4.904, 20.915], [2.943, 10.154, 20.921], [3.111, 7.369, 17.778], [2.573, 2.852, 15.312], [7.931, 6.506, 14.538], [2.901, 5.079, 18.843], [2.894, -0.233, 18.865], [1.196, 9.033, 20.624], [8.194, 7.571, 22.012], [6.459, -0.202, 18.837], [2.943, 6.279, 22.387], [9.943, 1.03, 22.387], [4.69, 3.786, 20.621], [1.26, 5.263, 16.723], [6.443, 8.72, 22.44], [6.054, 2.259, 18.13], [8.642, 2.927, 17.976], [9.966, 5.403, 18.755], [-0.047, 7.864, 17.504], [6.13, 4.657, 14.962], [7.62, 8.444, 12.629], [3.23, 2.088, 17.962], [3.744, 3.886, 12.914], [2.759, 7.987, 15.032], [9.564, 0.522, 14.795], [8.849, 7.547, 13.498], [7.865, 0.998, 14.699], [6.928, 10.014, 14.716]]}, "run_times": ["melt and quench of 2 cells with the learned potential PET-MAD, 64 runs (153 atoms): 1,929 to 5,661 s each on 4 vCPUs (AMD EPYC, Intel Xeon).", "r²SCAN relaxation, 128 runs (153 atoms): 96 to 841 s each on 16 vCPUs (AMD EPYC, Intel Xeon).", "HSE06 single point, 4 runs (153 atoms): 446 to 728 s each on 16 vCPUs (AMD EPYC, Intel Xeon)."]}